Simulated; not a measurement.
{"material": "amorphous SiO₂/largely crystalline HfO₂ with an oxide layer of Hg, at 3.6×10¹⁴ cations/cm²", "family": "thinner and thicker dipole layers between amorphous silica and largely crystalline hafnia", "design": {"dopant": "Hg", "codopant": null, "share": 50, "cations": 4}, "added_cations_1e14_per_cm2": {"Hg": 3.63}, "method": "Learned potentials made this structure. NEP89 quenched the two films, and PET-MAD relaxed them, and then, with every mass set to 25 u, melted the middle of the stack at 5000 K, held it at 3200 K for 4.5 ps, cooled it to 1400 K in 9 ps and then to 100 K, and relaxed it. r²SCAN in our DFT code at 500 eV (PAW, Γ point, dipole correction) then relaxed it for up to 12 steps, towards 0.12 eV/Å. Atoms tagged 0 stayed where the potentials put them, and those tagged 2 moved as one body. The undoped stacks' and crystalline oxides' values were calculated beforehand in our DFT code, with the same PAW files. A threshold shift is the vacuum step of a blank, which is the same stack with a layer of HfO₂, less this stack's. The blank's layer has as many cations as this one. What HSE06 adds to the blank is taken from a blank with eight. No cell was tested for whether bonds still join the silica to the hafnia.", "check_against_measurements": {"summary": "At these doses this method failed its check, on La, Al and Y. With 4 cations their shifts from the blank were 0.165 V off (root mean square), where predicting no shift gives 0.166, and with 12 they were 0.37 V off, against 0.29. From the stack with no layer, which wasn't the check's zero, they were 0.05 and 0.20 V off. At both doses the three came out in the measured order, and differences between them were 0.04 and 0.31 V off, against 0.26 and 0.47 for predicting none. The measured values were interpolated or scaled from other doses. The other elements, and the gap, thickness and energy, are unchecked.", "properties": {}}, "limits": "There is no silicon channel, gate metal or fixed charge, and the layer was put at the interface by hand. The potentials have no explicit long-range electrostatics. PET-MAD's energies favour large dipoles more than r²SCAN's do, so it probably exaggerates differences between layers. The slab's free faces can set its gap. The melt's height is fixed by an assumed volume for each oxide, which the added thickness mostly repeats.", "zero_of_the_shifts": "The blank only adds HfO₂ to HfO₂, which should shift nothing, yet its vacuum step lies 0.21 ± 0.05 V from that of the stack with no layer, for an unknown cause. So the zero of these shifts is unsure by about that much, and those from the blank were mostly more negative than the measured ones.", "cells": 96, "threshold_shift_V": {"mean": -0.625, "standard_error": 0.087}, "added_thickness_angstrom": {"mean": 1.334, "standard_error": 0.03}, "slab_gap_r2SCAN_plus_HSE06_opening_eV": {"mean": 3.2, "standard_error": 0.097}, "energy_per_cation_from_crystalline_oxide_eV": {"mean": -0.115, "standard_error": 0.088}, "single_cells_shifts_V": [-1.75, -0.18, -0.39, -0.07, -0.05, -0.21, -0.37, -0.31, -1.56, -0.7, 0.57, -1.97, -0.36, -0.75, -0.09, 1.61, -2.17, -0.83, -0.37, -2.06, -0.74, -0.19, -0.2, -0.68, -1.1, 0.08, -1.33, -0.25, -2.61, -0.62, -1.48, 0.5, 0.41, -0.0, -0.44, -0.38, 0.12, -0.1, 0.34, -1.04, 1.41, -2.0, -2.5, -0.93, 0.57, -1.15, 0.02, -2.36, -1.24, -0.35, -0.82, -0.55, 0.1, 0.32, -0.28, -0.11, -1.51, -0.52, -1.0, 0.12, 0.09, 0.28, -0.57, 0.18, -0.98, -1.89, -1.43, -0.78, -1.01, -0.83, -1.22, -1.0, -2.08, -2.57, 0.89, -0.21, -0.45, -1.2, 0.03, -0.37, -1.54, -0.79, -1.19, -0.47, -0.4, 0.94, 0.31, -1.97, -0.54, -0.08, -1.13, -0.11, -1.67, -0.76, -0.02, -0.98], "report": "Means over 96 cells, each ± its standard error. Learned potentials melted, quenched and relaxed them, and r²SCAN relaxed their middles further.\nLeft out: 26 because the gap was under 0.2 eV; 6 because an atom of the melt reached an outer face.\nThreshold shift from the blank: −0.63 ± 0.09 V. Single cells scatter by 0.85 V, with quartiles of −1.14, −0.50 and −0.07 V.\nThat is a dipole of −0.46 ± 0.06 D for each added cation, counted positive where the hafnia's side is positive.\nFrom the stack with no layer, the shift would be −0.37 ± 0.09 V. At this dose that zero came nearer the measurements, on the three elements that were compared.\nFormal ionic charges on the same atoms, with no electronic screening, would give −2.45 ± 0.57 V from the blank.\nIn 4 of the cells, HSE06 at fixed atoms moves the shift by −0.08 ± 0.03 V. That isn't included.\nNo measured shift was compared for Hg.\nHg: effective coordination number 2.5, with Hg–O bonds of 2.11 Å. Of its oxygens, 49% also bind Si and 62% Hf. Its depths have a standard deviation of 1.6 Å.\nAgainst the stack with no layer, Si–O–Si bridges change by −0.8 ± 0.2 a cell, and oxygens on just one Si by +1.7 ± 0.5. Against the blank, whose HfO₂ itself opens about two bridges, they change by +0.7 ± 0.2 and −1.2 ± 0.5.\nCells with an O–O bond: 7.\nThickness added to the stack with no layer: +1.33 ± 0.03 Å. The melt was held 1.26 Å taller, by an assumed 34.6 Å³ for each added cation with its oxygen, so this thickness mostly repeats an input.\nGap of the whole slab: 3.20 ± 0.10 eV, against 5.11 in the blank. It is r²SCAN's mean of 2.07 eV, plus the 1.13 eV that HSE06 adds in 4 of the cells.\nIn r²SCAN the highest filled state lies 91% on O, with 41% in the two unmelted outer layers. In r²SCAN the lowest empty state lies 50% on O, 43% on Hg, with 3% in the two unmelted outer layers. A state's shares are as our DFT code divides it among the atoms, and another division would give other shares.\nEnergy to take in a cation from HgO (space group 154, relaxed in r²SCAN in VASP): −0.12 ± 0.09 eV. It includes what the fast quench leaves in the glass.\nThe blank's layer has as many cations as this one. What HSE06 adds to the blank is taken from a blank with eight. No cell was tested for whether bonds still join the silica to the hafnia.\nr²SCAN's root mean square force on the melted atoms was 0.31 eV/Å before it relaxed them. The largest force left in a cell has a median of 0.26 eV/Å, and is at most 8.05.", "run_times": ["melt and quench of 2 cells with the learned potential PET-MAD, 64 runs (152 atoms): 1,968 to 5,319 s each on 4 vCPUs (AMD EPYC, Intel Xeon).", "r²SCAN relaxation in our DFT code, 122 runs (152 atoms): 125 to 1,780 s each on 16 vCPUs (AMD EPYC, Intel Xeon).", "HSE06 single point in our DFT code, 4 runs (152 atoms): 335 to 426 s each on 16 vCPUs (AMD EPYC)."]}